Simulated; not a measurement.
{"material": "amorphous SiO₂/largely crystalline HfO₂ with an oxide layer of 75% Pb and 25% Sr", "family": "dipole layers between amorphous silica and largely crystalline hafnia", "design": {"dopant": "Pb", "codopant": "Sr", "share": 25}, "added_cations_1e14_per_cm2": {"Pb": 5.44, "Sr": 1.81}, "method": "Learned potentials made this structure. NEP89 quenched the two films, and PET-MAD relaxed them, and then, with every mass set to 25 u, melted the middle of the stack at 5000 K, held it at 3200 K for 4.5 ps, cooled it to 1400 K in 9 ps and then to 100 K, and relaxed it. r²SCAN at 500 eV (PAW, Γ point, dipole correction) then relaxed it for up to 12 steps, towards 0.12 eV/Å. Atoms tagged 0 stayed where the potentials put them, and those tagged 2 moved as one body. The undoped stacks' and crystalline oxides' values were calculated beforehand in the DFT code, with the same PAW files. A threshold shift is the vacuum step of a blank, which is the same stack with a layer of HfO₂, less this stack's.", "check_against_measurements": "This method missed its check: for six elements, differences between mean shifts were 0.32 V off, where 0.25 was allowed and predicting no change gives 0.44. That supports a large change's direction, and not its size. The other quantities are unchecked. No measured shift was compared for Pb. Measured with Sr alone, in other stacks: the most negative of five caps of unknown dose (Kirsch et al., Applied Physics Letters, 2008), whose shifts were 0.25 to 0.6 V in size (Sivasubramani et al., VLSI Symposium 2007).", "limits": "There is no silicon channel, gate metal or fixed charge, and the layer was put at the interface by hand. The potentials have no explicit long-range electrostatics. PET-MAD's energies favour large dipoles more than r²SCAN's do, so it probably exaggerates differences between layers. The slab's free faces can set its gap. The melt's height is fixed by an assumed volume for each oxide, which the added thickness mostly repeats.", "note": "This is one small glass. Its step scatters from glass to glass by 0.6 to 1.2 V, depending on the layer, so only the mean of many is a prediction. A state's shares are as the DFT code divides it among the atoms, and another division would give other shares.", "zero_of_the_shifts": "The blank only adds HfO₂ to HfO₂, which should shift nothing, yet its vacuum step lies 0.26 ± 0.05 V from that of the stack with no layer, for an unknown cause. So the zero of these shifts is unsure by about that much, and those from the blank were mostly more negative than the measured ones.", "threshold_shift_of_all_cells_V": {"mean": -1.01, "standard_error": 0.082, "cells": 128, "mean_from_the_stack_with_no_layer": -0.745}, "r2SCAN": {"vacuum_step_hafnia_less_silica_eV": -1.585, "slab_gap_eV": 3.346, "highest_filled_state_shares": {"Si": 0.05, "O": 0.94, "Hf": 0.0, "Sr": 0.0, "Pb": 0.01}, "lowest_empty_state_shares": {"Si": 0.01, "O": 0.38, "Hf": 0.04, "Sr": 0.02, "Pb": 0.56}, "threshold_shift_V": -0.016, "largest_force_left_eV_per_angstrom": 0.112, "dopants": {"Pb": {"effective_coordination_number": 3.66, "oxygen_bond_angstrom": 2.353, "share_of_its_oxygens_on_Si": 0.47, "share_of_its_oxygens_on_Hf": 0.53}, "Sr": {"effective_coordination_number": 4.98, "oxygen_bond_angstrom": 2.529, "share_of_its_oxygens_on_Si": 0.6, "share_of_its_oxygens_on_Hf": 0.4}}, "Si_O_Si_bridges": 45, "oxygens_on_one_Si": 7, "O_O_bonds": 0}, "structure_from_the_learned_potentials": {"cell_angstrom": [10.5, 10.5, 29.0], "elements": "Si Si Si Si O Si O O O O O O O O Si O Si O O O O Si Si O Si O Si Si O Si O Si O O Si O O Si Si O Si O O O Si O Si O O O O O O O O Si O O O Si O O O O O O Si O O O Si O O O O Hf Hf Hf O O Hf O Hf O Hf O O Hf O O Hf Hf O O Hf Hf O O Hf Hf O O O O Hf O O Hf O Hf O O Hf O O O O O O O Hf O O O O Hf Hf O O O O O Hf Hf O O O O O O O O Hf Hf Sr O Pb O Pb O O O Pb Pb Sr O O Pb O Pb", "tags": "1011010101001010100110011001000000101001000111001101111100101101010111101222222221111221111221211111112211122121212122121112112122111222121222221111111111111111", "positions_angstrom": [[1.611, 7.22, 13.687], [0.029, 0.477, 6.0], [5.743, 1.14, 10.889], [1.801, 0.662, 9.661], [0.359, 4.674, 5.361], [8.528, 2.48, 11.11], [9.82, 3.483, 7.383], [6.926, 2.275, 11.296], [0.684, 6.24, 7.57], [9.105, 8.882, 11.779], [0.181, 1.954, 5.348], [3.672, 9.9, 7.652], [10.251, 7.071, 10.107], [10.15, 7.222, 5.372], [4.451, 3.808, 9.31], [7.643, 7.976, 5.45], [10.384, 5.914, 8.974], [6.54, 6.491, 7.248], [8.519, 3.264, 5.08], [5.41, 0.142, 9.593], [2.409, 5.781, 13.619], [5.299, 6.483, 8.26], [2.772, 0.63, 7.051], [8.782, 3.568, 12.265], [8.354, 10.13, 11.076], [7.267, 3.893, 7.302], [9.726, 9.904, 8.521], [4.562, 2.247, 13.425], [4.418, 3.445, 7.751], [9.18, 8.419, 5.876], [9.658, 9.838, 5.2], [4.358, 3.107, 6.181], [4.987, 6.878, 5.169], [2.139, 1.494, 8.279], [1.566, 3.662, 10.496], [1.559, 10.446, 6.208], [0.558, 7.011, 14.957], [0.732, 6.16, 5.94], [6.57, 6.749, 5.659], [4.952, 8.007, 9.005], [3.713, 6.039, 5.832], [9.44, 8.628, 7.495], [3.912, 6.239, 7.436], [4.971, 2.556, 10.128], [4.306, 9.565, 9.118], [1.251, 4.12, 12.029], [8.556, 4.02, 8.257], [9.779, 0.637, 7.444], [4.736, 1.151, 12.226], [8.986, 6.347, 12.52], [2.232, 6.563, 5.439], [1.461, 2.001, 10.565], [5.36, 5.244, 9.364], [6.836, 10.375, 11.535], [8.555, 3.121, 9.604], [9.834, 7.404, 11.682], [7.074, 5.351, 5.009], [8.817, 5.601, 8.58], [9.214, 1.034, 11.312], [9.993, 3.36, 5.772], [0.514, 4.544, 9.623], [3.002, 10.097, 10.075], [3.708, 4.437, 5.484], [0.556, 10.119, 9.43], [3.584, 1.677, 6.092], [5.924, 3.074, 13.808], [7.146, 3.866, 5.678], [3.003, 4.173, 9.949], [2.684, 8.356, 14.11], [8.433, 9.898, 9.467], [2.127, 4.171, 13.407], [5.812, 2.971, 5.447], [0.782, 0.3, 20.26], [0.761, 6.638, 23.938], [7.764, 6.638, 23.931], [4.264, 0.019, 22.46], [6.013, 2.683, 23.561], [7.764, 0.021, 22.462], [6.014, 4.154, 22.168], [9.516, 6.682, 21.975], [9.513, 2.683, 23.568], [6.134, 8.372, 18.296], [4.345, 9.556, 18.48], [4.224, 2.822, 19.988], [0.739, 9.584, 18.531], [6.015, 6.682, 21.975], [9.514, 4.154, 22.177], [4.224, 4.258, 18.521], [4.045, 1.327, 14.683], [4.285, 5.549, 20.259], [7.76, 9.547, 18.794], [7.764, 5.269, 22.458], [7.76, 3.831, 23.988], [0.773, 5.547, 20.347], [0.764, 5.271, 22.464], [7.904, 4.265, 18.536], [2.402, 3.056, 18.167], [6.088, 0.38, 18.337], [0.779, 4.282, 18.762], [2.529, 1.66, 19.85], [4.28, 0.306, 20.267], [6.085, 3.142, 18.386], [2.51, 1.434, 21.978], [2.512, 9.407, 22.177], [9.547, 1.702, 19.86], [0.72, 8.061, 19.99], [0.825, 7.611, 12.354], [0.762, 0.021, 22.464], [6.015, 1.431, 21.978], [6.014, 6.949, 19.834], [2.51, 6.685, 21.98], [2.476, 5.578, 18.361], [4.264, 5.27, 22.459], [7.755, 5.538, 20.207], [4.265, 6.636, 23.934], [4.206, 9.307, 16.441], [9.513, 9.405, 22.172], [4.264, 3.828, 23.986], [0.766, 9.786, 16.478], [6.014, 9.403, 22.171], [6.025, 1.717, 19.878], [7.733, 0.307, 20.367], [2.477, 8.331, 18.279], [0.763, 1.388, 23.939], [7.841, 2.812, 20.045], [9.517, 6.94, 19.824], [2.513, 2.683, 23.564], [0.799, 2.839, 20.17], [7.762, 9.08, 23.988], [0.76, 9.081, 23.989], [9.424, 0.316, 18.401], [4.59, 4.089, 16.467], [2.524, 6.961, 19.87], [2.512, 7.933, 23.565], [4.264, 9.078, 23.988], [0.764, 3.831, 23.991], [7.807, 8.08, 20.177], [7.764, 1.388, 23.937], [4.277, 8.08, 19.973], [4.263, 1.386, 23.933], [2.514, 4.156, 22.175], [9.513, 1.434, 21.981], [6.014, 7.932, 23.561], [9.512, 7.932, 23.561], [2.054, 1.546, 16.101], [9.627, 5.575, 18.333], [6.663, 4.486, 12.088], [2.536, 0.366, 18.3], [6.208, 2.4, 16.117], [9.639, 3.085, 18.249], [3.505, 3.414, 13.057], [9.404, 8.326, 18.138], [4.63, 9.59, 14.229], [2.925, 7.354, 16.299], [9.64, 4.728, 14.182], [7.665, 4.336, 16.379], [5.959, 5.675, 18.234], [9.663, 8.622, 15.684], [1.294, 3.538, 14.624], [6.001, 5.728, 15.978]]}, "structure_after_r2SCAN": {"cell_angstrom": [10.5, 10.5, 29.0], "elements": "Si Si Si Si O Si O O O O O O O O Si O Si O O O O Si Si O Si O Si Si O Si O Si O O Si O O Si Si O Si O O O Si O Si O O O O O O O O Si O O O Si O O O O O O Si O O O Si O O O O Hf Hf Hf O O Hf O Hf O Hf O O Hf O O Hf Hf O O Hf Hf O O Hf Hf O O O O Hf O O Hf O Hf O O Hf O O O O O O O Hf O O O O Hf Hf O O O O O Hf Hf O O O O O O O O Hf Hf Sr O Pb O Pb O O O Pb Pb Sr O O Pb O Pb", "tags": "1011010101001010100110011001000000101001000111001101111100101101010111101222222221111221111221211111112211122121212122121112112122111222121222221111111111111111", "positions_angstrom": [[1.912, 7.382, 13.493], [0.029, 0.477, 6.0], [5.822, 1.192, 10.824], [1.799, 0.676, 9.663], [0.359, 4.674, 5.361], [8.618, 2.457, 11.085], [9.82, 3.483, 7.383], [7.024, 2.285, 11.198], [0.684, 6.24, 7.57], [9.132, 8.868, 11.773], [0.181, 1.954, 5.348], [3.672, 9.9, 7.652], [10.286, 7.116, 10.054], [10.15, 7.222, 5.372], [4.488, 3.812, 9.299], [7.643, 7.976, 5.45], [10.395, 5.916, 8.966], [6.54, 6.491, 7.248], [8.519, 3.264, 5.08], [5.445, 0.115, 9.606], [2.72, 5.96, 13.329], [5.299, 6.483, 8.26], [2.772, 0.63, 7.051], [8.971, 3.544, 12.212], [8.393, 10.126, 11.077], [7.267, 3.893, 7.302], [9.726, 9.904, 8.521], [4.9, 2.479, 13.323], [4.418, 3.445, 7.751], [9.18, 8.419, 5.876], [9.658, 9.838, 5.2], [4.358, 3.107, 6.181], [4.987, 6.878, 5.169], [2.139, 1.494, 8.279], [1.609, 3.682, 10.497], [1.559, 10.446, 6.208], [0.974, 7.143, 14.838], [0.732, 6.16, 5.94], [6.57, 6.749, 5.659], [4.942, 8.006, 9.013], [3.713, 6.039, 5.832], [9.44, 8.628, 7.495], [3.912, 6.239, 7.436], [5.032, 2.542, 10.058], [4.311, 9.571, 9.12], [1.404, 4.144, 12.05], [8.556, 4.02, 8.257], [9.779, 0.637, 7.444], [4.873, 1.275, 12.2], [9.14, 6.329, 12.452], [2.232, 6.563, 5.439], [1.461, 2.023, 10.564], [5.388, 5.247, 9.356], [6.884, 10.382, 11.558], [8.645, 3.12, 9.589], [9.945, 7.448, 11.632], [7.074, 5.351, 5.009], [8.817, 5.601, 8.58], [9.284, 1.003, 11.318], [9.993, 3.36, 5.772], [0.533, 4.578, 9.667], [3.013, 10.123, 10.076], [3.708, 4.437, 5.484], [0.557, 10.126, 9.431], [3.584, 1.677, 6.092], [6.263, 3.335, 13.572], [7.146, 3.866, 5.678], [3.038, 4.164, 9.928], [3.0, 8.537, 13.806], [8.436, 9.906, 9.469], [2.436, 4.347, 13.306], [5.812, 2.971, 5.447], [1.47, 0.477, 19.965], [1.457, 6.82, 23.634], [8.46, 6.82, 23.626], [4.96, 0.201, 22.156], [6.709, 2.866, 23.256], [8.459, 0.203, 22.158], [6.709, 4.336, 21.864], [10.212, 6.865, 21.671], [10.208, 2.866, 23.263], [6.824, 8.521, 17.987], [5.026, 9.704, 18.164], [4.914, 2.991, 19.711], [1.435, 9.734, 18.261], [6.71, 6.864, 21.671], [10.21, 4.337, 21.872], [4.902, 4.423, 18.246], [4.557, 1.588, 14.653], [4.978, 5.726, 19.963], [8.437, 9.712, 18.496], [8.46, 5.451, 22.153], [8.455, 4.013, 23.684], [1.459, 5.721, 20.04], [1.46, 5.453, 22.159], [8.576, 4.424, 18.228], [3.093, 3.218, 17.897], [6.76, 0.535, 18.024], [1.462, 4.449, 18.459], [3.219, 1.832, 19.556], [4.968, 0.476, 19.961], [6.755, 3.286, 18.077], [3.206, 1.617, 21.674], [3.208, 9.589, 21.872], [10.234, 1.874, 19.548], [1.394, 8.226, 19.705], [0.934, 7.719, 12.263], [1.457, 0.204, 22.159], [6.711, 1.614, 21.673], [6.706, 7.124, 19.537], [3.206, 6.868, 21.675], [3.169, 5.748, 18.065], [4.959, 5.452, 22.155], [8.448, 5.708, 19.909], [4.961, 6.818, 23.629], [4.842, 9.406, 16.145], [10.208, 9.588, 21.867], [4.96, 4.011, 23.682], [1.449, 9.902, 16.212], [6.71, 9.586, 21.867], [6.703, 1.873, 19.568], [8.421, 0.482, 20.056], [3.152, 8.483, 18.001], [1.459, 1.571, 23.634], [8.53, 2.984, 19.726], [10.193, 7.1, 19.522], [3.209, 2.865, 23.259], [1.477, 3.017, 19.873], [8.458, 9.262, 23.684], [1.456, 9.263, 23.684], [10.118, 0.473, 18.097], [5.246, 4.304, 16.206], [3.208, 7.121, 19.573], [3.208, 8.116, 23.26], [4.96, 9.26, 23.683], [1.459, 4.014, 23.686], [8.491, 8.261, 19.885], [8.459, 1.571, 23.633], [4.966, 8.249, 19.666], [4.958, 1.569, 23.628], [3.209, 4.338, 21.87], [10.209, 1.617, 21.677], [6.71, 8.114, 23.256], [10.208, 8.115, 23.257], [2.504, 1.743, 15.905], [10.302, 5.731, 18.034], [7.096, 4.802, 11.901], [3.209, 0.524, 18.012], [6.78, 2.559, 15.794], [10.333, 3.236, 17.928], [3.79, 3.578, 12.926], [10.077, 8.477, 17.848], [5.017, 9.797, 13.887], [3.483, 7.536, 15.972], [9.994, 4.766, 14.126], [8.309, 4.502, 16.077], [6.668, 5.829, 17.959], [10.222, 8.874, 15.476], [1.711, 3.792, 14.624], [6.641, 5.94, 15.715]]}, "run_times": ["melt and quench of 2 cells with the learned potential PET-MAD, 64 runs (160 atoms): 2,044 to 4,398 s each on 4 vCPUs (AMD EPYC, Intel Xeon).", "r²SCAN relaxation, 128 runs (160 atoms): 132 to 1,260 s each on 16 vCPUs (AMD EPYC, Intel Xeon).", "HSE06 single point, 4 runs (160 atoms): 402 to 963 s each on 16 vCPUs (AMD EPYC, Intel Xeon)."]}